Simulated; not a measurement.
{"material": "Zn₀.₆₂₅Cd₀.₃₇₅Se₀.₃₁₂₅Te₀.₆₈₇₅/InP₀.₆₈₇₅Sb₀.₃₁₂₅ on GaSb(110)", "family": "junctions between semiconductors of different families", "design": {"substrate": "GaSb", "face": "110", "first": "Zn0.625Cd0.375Se0.3125Te0.6875", "second": "InP0.6875Sb0.3125"}, "junction": "Zn₀.₆₂₅Cd₀.₃₇₅Se₀.₃₁₂₅Te₀.₆₈₇₅/InP₀.₆₈₇₅Sb₀.₃₁₂₅ on GaSb(110)", "substrate": "GaSb", "face": "110", "method": "VASP 6.6.1. Each layer is strained to the substrate's lattice and relaxed in r²SCAN+rVV10. Its band edges are HSE06's, plus the shift that spin–orbit coupling gives the valence edge in r²SCAN. A superlattice of the two, relaxed in r²SCAN, lines them up. An alloy's conduction edge is the centre of its lowest unfolded valley. In the second layer, high levels have a lower weight in that centre, which falls to nothing between 1.2 and 1.6 eV above the mean energy of the lower half of the valley's weight. In both layers, the small cell gives only each valley's mean over its equivalent points, which is split as the same strain splits it in the parent crystals, by their HSE06 runs. A parent with no gap, or with no run under this sign of strain, takes a similar crystal's splitting. An alloy's valence edge comes from the centre of its cell's three top levels, split again by the standard three-band formula, with its parents' calculated splitting under this strain and the cell's own strength of spin–orbit coupling.", "check_against_measurements": {"summary": "Against 14 measured junctions between families, the barrier for holes missed by 0.38 eV on average and by up to 0.75. Ten have germanium or its tin alloy as one side, six of them from one laboratory, and all ten steps came out too large in size. Only two join a III–V to a II–VI, and both came out about 0.2 eV too small. The other two, with silicon and copper chloride, came out 0.6 eV too small, and silicon-rich layers were left out of these rules after that was seen. Ten were measured on (001), where the offset depends on the interface's make-up, and all were calculated on (110). Barriers for electrons missed by 0.34 on average, their changes were no better than predicting none, and the gaps weren't scored.", "properties": {"barrier for holes": {"bar": "missed, with values 0.38 eV off on average against a bar of 0.34, though its error in a change is 0.17 where predicting no change has 0.49", "least_change_taken_as_resolved": "0.65 eV"}}, "failed": {"barrier for electrons": "an error in a change of 0.34 eV, against a bar of 0.17 and 0.33 for predicting no change"}}, "limits": "The atoms are at rest and the interfaces abrupt. Each layer is taken as coherent and uniform, whether or not it could be grown so. This method's gaps are mostly too small, by up to about 0.3 eV in cubic III–V compounds, 0.5 in cubic II–VI ones and 0.9 in ZnO, so it can close a narrow gap that is really open. Real interfaces between families mix and dope each other, which is left out. Against the centre of the top levels in cells of 256 atoms, in r²SCAN without spin–orbit coupling, an alloy's valence edge was mostly within 0.04 eV, but up to 0.12 too low in alloys of very unlike anions, whose highest, partly localised level lay up to 0.18 above it. The small cell also mixes the valleys, so the conduction edge can lie 0.3 eV or more above the cell's lowest level, and is then uncertain by about 0.1. The check against measurements was made without the lower weight of high levels or the parents' splitting of the valleys, so it doesn't test those steps.", "definition": "A barrier is the step in energy that a carrier meets in passing from the first layer into the second, as the mean of the superlattice's two interfaces. For electrons it is the second layer's conduction edge less the first's, and for holes the first layer's valence edge less the second's.", "barriers_eV": {"HSE06": {"electrons": -0.545, "holes": -0.489}, "HSE06 with spin–orbit coupling": {"electrons": -0.545, "holes": -0.369}}, "alignment_as_calculated": "of type I, with both carriers in the second layer, though its smaller barrier is near enough to zero for the method's error to change the type", "first_layer": {"material": "Zn0.625Cd0.375Se0.3125Te0.6875", "cell": "one special quasirandom structure of 32 atoms", "unstrained_a_by_Vegards_law_A": 6.118, "mean_strain_in_plane_percent": -0.15, "strain_along_growth_axis_percent": -0.12, "mean_tensile_stress_in_plane_GPa": -0.2, "mean_bond_lengths_A": {"Cd–Se": 2.666, "Cd–Te": 2.789, "Zn–Se": 2.486, "Zn–Te": 2.638}, "band_gap_eV": {"HSE06": 1.691, "HSE06 with spin–orbit coupling": 1.459}, "HSE06_valleys_above_conduction_edge_eV": {"Γ": [0.0], "L": [1.03, 1.03, 1.0, 1.0], "X": [1.5, 1.5, 1.48], "Δ": [1.53, 1.53, 1.52]}, "splitting_of_top_two_valence_bands_from_its_parents_under_this_strain_eV": 0.01, "small_cells_own_highest_level_above_the_valence_edge_eV": 0.047, "structure_before_relaxing": {"cell_A": [[8.639, 0.0, 0.0], [0.0, 12.218, 0.0], [0.0, 0.0, 8.66]], "symbols": ["Zn", "Te", "Zn", "Se", "Cd", "Te", "Zn", "Te", "Zn", "Se", "Zn", "Te", "Zn", "Te", "Zn", "Se", "Cd", "Te", "Zn", "Te", "Cd", "Te", "Zn", "Te", "Zn", "Se", "Cd", "Te", "Cd", "Se", "Cd", "Te"], "positions_A": [[0.0, 0.0, 1.082], [0.0, 1.527, 3.247], [2.16, 3.054, 3.247], [2.16, 4.582, 1.082], [0.0, 0.0, 5.412], [0.0, 1.527, 7.577], [2.16, 3.054, 7.577], [2.16, 4.582, 5.412], [0.0, 6.109, 1.082], [0.0, 7.636, 3.247], [2.16, 9.164, 3.247], [2.16, 10.691, 1.082], [0.0, 6.109, 5.412], [0.0, 7.636, 7.577], [2.16, 9.164, 7.577], [2.16, 10.691, 5.412], [4.32, 0.0, 1.082], [4.32, 1.527, 3.247], [6.48, 3.054, 3.247], [6.48, 4.582, 1.082], [4.32, 0.0, 5.412], [4.32, 1.527, 7.577], [6.48, 3.054, 7.577], [6.48, 4.582, 5.412], [4.32, 6.109, 1.082], [4.32, 7.636, 3.247], [6.48, 9.164, 3.247], [6.48, 10.691, 1.082], [4.32, 6.109, 5.412], [4.32, 7.636, 7.577], [6.48, 9.164, 7.577], [6.48, 10.691, 5.412]]}, "structure_after_relaxing": {"cell_A": [[8.639, 0.0, 0.0], [0.0, 12.218, 0.0], [0.0, 0.0, 8.642]], "symbols": ["Zn", "Te", "Zn", "Se", "Cd", "Te", "Zn", "Te", "Zn", "Se", "Zn", "Te", "Zn", "Te", "Zn", "Se", "Cd", "Te", "Zn", "Te", "Cd", "Te", "Zn", "Te", "Zn", "Se", "Cd", "Te", "Cd", "Se", "Cd", "Te"], "positions_A": [[0.062, 0.026, 1.076], [0.056, 1.625, 3.151], [2.154, 3.221, 3.112], [2.171, 4.662, 1.098], [0.153, -0.077, 5.4], [0.04, 1.627, 7.648], [2.122, 3.239, 7.696], [2.075, 4.547, 5.39], [0.139, 6.078, 1.175], [0.15, 7.492, 3.227], [2.13, 9.01, 3.28], [2.067, 10.549, 1.097], [0.047, 6.153, 5.301], [0.124, 7.495, 7.571], [2.205, 9.097, 7.515], [2.172, 10.381, 5.381], [4.266, 0.032, 1.087], [4.3, 1.747, 3.256], [6.526, 3.138, 3.204], [6.465, 4.731, 1.093], [4.149, -0.049, 5.395], [4.29, 1.758, 7.549], [6.526, 3.169, 7.583], [6.568, 4.629, 5.378], [4.17, 6.155, 1.086], [4.167, 7.599, 3.105], [6.507, 8.878, 3.186], [6.58, 10.737, 1.116], [4.276, 6.238, 5.399], [4.157, 7.592, 7.698], [6.404, 8.974, 7.631], [6.455, 10.596, 5.382]]}}, "second_layer": {"material": "InP0.6875Sb0.3125", "cell": "one special quasirandom structure of 32 atoms", "unstrained_a_by_Vegards_law_A": 6.086, "mean_strain_in_plane_percent": 0.38, "strain_along_growth_axis_percent": -0.29, "mean_tensile_stress_in_plane_GPa": 0.6, "mean_bond_lengths_A": {"In–P": 2.582, "In–Sb": 2.777}, "band_gap_eV": {"HSE06": 0.657, "HSE06 with spin–orbit coupling": 0.545}, "HSE06_valleys_above_conduction_edge_eV": {"Γ": [0.0], "L": [0.82, 0.82, 0.88, 0.88], "X": [1.26, 1.26, 1.27], "Δ": [1.3, 1.3, 1.31]}, "splitting_of_top_two_valence_bands_from_its_parents_under_this_strain_eV": 0.028, "small_cells_own_highest_level_above_the_valence_edge_eV": 0.069, "structure_before_relaxing": {"cell_A": [[8.639, 0.0, 0.0], [0.0, 12.218, 0.0], [0.0, 0.0, 8.587]], "symbols": ["In", "P", "In", "P", "In", "Sb", "In", "P", "In", "P", "In", "P", "In", "P", "In", "Sb", "In", "P", "In", "P", "In", "P", "In", "P", "In", "P", "In", "Sb", "In", "Sb", "In", "Sb"], "positions_A": [[0.0, 0.0, 1.073], [0.0, 1.527, 3.22], [2.16, 3.054, 3.22], [2.16, 4.582, 1.073], [0.0, 0.0, 5.367], [0.0, 1.527, 7.514], [2.16, 3.054, 7.514], [2.16, 4.582, 5.367], [0.0, 6.109, 1.073], [0.0, 7.636, 3.22], [2.16, 9.164, 3.22], [2.16, 10.691, 1.073], [0.0, 6.109, 5.367], [0.0, 7.636, 7.514], [2.16, 9.164, 7.514], [2.16, 10.691, 5.367], [4.32, 0.0, 1.073], [4.32, 1.527, 3.22], [6.48, 3.054, 3.22], [6.48, 4.582, 1.073], [4.32, 0.0, 5.367], [4.32, 1.527, 7.514], [6.48, 3.054, 7.514], [6.48, 4.582, 5.367], [4.32, 6.109, 1.073], [4.32, 7.636, 3.22], [6.48, 9.164, 3.22], [6.48, 10.691, 1.073], [4.32, 6.109, 5.367], [4.32, 7.636, 7.514], [6.48, 9.164, 7.514], [6.48, 10.691, 5.367]]}, "structure_after_relaxing": {"cell_A": [[8.639, 0.0, 0.0], [0.0, 12.218, 0.0], [0.0, 0.0, 8.582]], "symbols": ["In", "P", "In", "P", "In", "Sb", "In", "P", "In", "P", "In", "P", "In", "P", "In", "Sb", "In", "P", "In", "P", "In", "P", "In", "P", "In", "P", "In", "Sb", "In", "Sb", "In", "Sb"], "positions_A": [[0.132, 0.013, 1.233], [0.019, 1.673, 3.166], [2.152, 3.099, 3.213], [2.158, 4.584, 1.112], [-0.007, 0.158, 5.18], [0.008, 1.619, 7.533], [2.264, 3.229, 7.508], [2.158, 4.58, 5.319], [0.004, 6.03, 1.083], [0.026, 7.515, 3.2], [2.174, 9.008, 3.115], [2.172, 10.69, 1.146], [0.024, 6.056, 5.355], [0.052, 7.505, 7.532], [2.026, 9.172, 7.656], [2.165, 10.698, 5.332], [4.197, 0.119, 1.082], [4.299, 1.649, 3.195], [6.486, 3.074, 3.194], [6.481, 4.588, 1.112], [4.309, 0.255, 5.374], [4.29, 1.66, 7.545], [6.356, 3.201, 7.527], [6.48, 4.583, 5.321], [4.318, 5.957, 1.197], [4.286, 7.513, 3.192], [6.459, 8.869, 3.21], [6.471, 10.691, 1.125], [4.301, 5.984, 5.224], [4.302, 7.554, 7.519], [6.652, 9.034, 7.507], [6.46, 10.692, 5.304]]}}, "superlattice_before_relaxing": {"cell_A": [[8.639, 0.0, 0.0], [0.0, 12.218, 0.0], [0.0, 0.0, 34.447]], "symbols": ["Zn", "Te", "Zn", "Se", "Cd", "Te", "Zn", "Te", "Zn", "Se", "Zn", "Te", "Zn", "Te", "Zn", "Se", "Cd", "Te", "Zn", "Te", "Cd", "Te", "Zn", "Te", "Zn", "Se", "Cd", "Te", "Cd", "Se", "Cd", "Te", "Zn", "Te", "Zn", "Se", "Cd", "Te", "Zn", "Te", "Zn", "Se", "Zn", "Te", "Zn", "Te", "Zn", "Se", "Cd", "Te", "Zn", "Te", "Cd", "Te", "Zn", "Te", "Zn", "Se", "Cd", "Te", "Cd", "Se", "Cd", "Te", "In", "P", "In", "P", "In", "Sb", "In", "P", "In", "P", "In", "P", "In", "P", "In", "Sb", "In", "P", "In", "P", "In", "P", "In", "P", "In", "P", "In", "Sb", "In", "Sb", "In", "Sb", "In", "P", "In", "P", "In", "Sb", "In", "P", "In", "P", "In", "P", "In", "P", "In", "Sb", "In", "P", "In", "P", "In", "P", "In", "P", "In", "P", "In", "Sb", "In", "Sb", "In", "Sb"], "positions_A": [[0.062, 0.026, 1.076], [0.056, 1.625, 3.151], [2.154, 3.221, 3.112], [2.171, 4.662, 1.098], [0.153, 12.141, 5.4], [0.04, 1.627, 7.648], [2.122, 3.239, 7.696], [2.075, 4.547, 5.39], [0.139, 6.078, 1.175], [0.15, 7.492, 3.227], [2.13, 9.01, 3.28], [2.067, 10.549, 1.097], [0.047, 6.153, 5.301], [0.124, 7.495, 7.571], [2.205, 9.097, 7.515], [2.172, 10.381, 5.381], [4.266, 0.032, 1.087], [4.3, 1.747, 3.256], [6.526, 3.138, 3.204], [6.465, 4.731, 1.093], [4.149, 12.169, 5.395], [4.29, 1.758, 7.549], [6.526, 3.169, 7.583], [6.568, 4.629, 5.378], [4.17, 6.155, 1.086], [4.167, 7.599, 3.105], [6.507, 8.878, 3.186], [6.58, 10.737, 1.116], [4.276, 6.238, 5.399], [4.157, 7.592, 7.698], [6.404, 8.974, 7.631], [6.455, 10.596, 5.382], [0.062, 0.026, 9.718], [0.056, 1.625, 11.792], [2.154, 3.221, 11.754], [2.171, 4.662, 9.739], [0.153, 12.141, 14.042], [0.04, 1.627, 16.289], [2.122, 3.239, 16.338], [2.075, 4.547, 14.032], [0.139, 6.078, 9.816], [0.15, 7.492, 11.869], [2.13, 9.01, 11.922], [2.067, 10.549, 9.738], [0.047, 6.153, 13.942], [0.124, 7.495, 16.212], [2.205, 9.097, 16.156], [2.172, 10.381, 14.023], [4.266, 0.032, 9.728], [4.3, 1.747, 11.898], [6.526, 3.138, 11.846], [6.465, 4.731, 9.735], [4.149, 12.169, 14.036], [4.29, 1.758, 16.19], [6.526, 3.169, 16.225], [6.568, 4.629, 14.019], [4.17, 6.155, 9.727], [4.167, 7.599, 11.746], [6.507, 8.878, 11.828], [6.58, 10.737, 9.757], [4.276, 6.238, 14.041], [4.157, 7.592, 16.339], [6.404, 8.974, 16.273], [6.455, 10.596, 14.023], [0.132, 0.013, 18.516], [0.019, 1.673, 20.449], [2.152, 3.099, 20.496], [2.158, 4.584, 18.395], [8.633, 0.158, 22.463], [0.008, 1.619, 24.816], [2.264, 3.229, 24.791], [2.158, 4.58, 22.602], [0.004, 6.03, 18.366], [0.026, 7.515, 20.483], [2.174, 9.008, 20.398], [2.172, 10.69, 18.429], [0.024, 6.056, 22.638], [0.052, 7.505, 24.815], [2.026, 9.172, 24.939], [2.165, 10.698, 22.615], [4.197, 0.119, 18.365], [4.299, 1.649, 20.478], [6.486, 3.074, 20.477], [6.481, 4.588, 18.396], [4.309, 0.255, 22.657], [4.29, 1.66, 24.828], [6.356, 3.201, 24.81], [6.48, 4.583, 22.604], [4.318, 5.957, 18.48], [4.286, 7.513, 20.475], [6.459, 8.869, 20.493], [6.471, 10.691, 18.408], [4.301, 5.984, 22.507], [4.302, 7.554, 24.802], [6.652, 9.034, 24.79], [6.46, 10.692, 22.587], [0.132, 0.013, 27.098], [0.019, 1.673, 29.031], [2.152, 3.099, 29.078], [2.158, 4.584, 26.977], [8.633, 0.158, 31.045], [0.008, 1.619, 33.398], [2.264, 3.229, 33.373], [2.158, 4.58, 31.184], [0.004, 6.03, 26.948], [0.026, 7.515, 29.065], [2.174, 9.008, 28.98], [2.172, 10.69, 27.011], [0.024, 6.056, 31.22], [0.052, 7.505, 33.397], [2.026, 9.172, 33.521], [2.165, 10.698, 31.197], [4.197, 0.119, 26.947], [4.299, 1.649, 29.06], [6.486, 3.074, 29.059], [6.481, 4.588, 26.978], [4.309, 0.255, 31.239], [4.29, 1.66, 33.41], [6.356, 3.201, 33.392], [6.48, 4.583, 31.186], [4.318, 5.957, 27.062], [4.286, 7.513, 29.057], [6.459, 8.869, 29.075], [6.471, 10.691, 26.99], [4.301, 5.984, 31.089], [4.302, 7.554, 33.384], [6.652, 9.034, 33.372], [6.46, 10.692, 31.169]]}, "superlattice_after_relaxing": {"cell_A": [[8.639, 0.0, 0.0], [0.0, 12.218, 0.0], [0.0, 0.0, 34.447]], "symbols": ["Zn", "Te", "Zn", "Se", "Cd", "Te", "Zn", "Te", "Zn", "Se", "Zn", "Te", "Zn", "Te", "Zn", "Se", "Cd", "Te", "Zn", "Te", "Cd", "Te", "Zn", "Te", "Zn", "Se", "Cd", "Te", "Cd", "Se", "Cd", "Te", "Zn", "Te", "Zn", "Se", "Cd", "Te", "Zn", "Te", "Zn", "Se", "Zn", "Te", "Zn", "Te", "Zn", "Se", "Cd", "Te", "Zn", "Te", "Cd", "Te", "Zn", "Te", "Zn", "Se", "Cd", "Te", "Cd", "Se", "Cd", "Te", "In", "P", "In", "P", "In", "Sb", "In", "P", "In", "P", "In", "P", "In", "P", "In", "Sb", "In", "P", "In", "P", "In", "P", "In", "P", "In", "P", "In", "Sb", "In", "Sb", "In", "Sb", "In", "P", "In", "P", "In", "Sb", "In", "P", "In", "P", "In", "P", "In", "P", "In", "Sb", "In", "P", "In", "P", "In", "P", "In", "P", "In", "P", "In", "Sb", "In", "Sb", "In", "Sb"], "positions_A": [[0.031, 0.015, 1.095], [0.055, 1.575, 3.198], [2.149, 3.167, 3.116], [2.143, 4.667, 1.136], [0.163, 12.117, 5.455], [0.058, 1.62, 7.682], [2.152, 3.215, 7.716], [2.092, 4.5, 5.392], [0.136, 6.198, 1.004], [0.171, 7.485, 3.191], [2.149, 8.996, 3.379], [2.1, 10.622, 1.257], [0.078, 6.122, 5.259], [0.139, 7.463, 7.55], [2.213, 9.079, 7.562], [2.194, 10.383, 5.45], [4.285, 0.165, 0.757], [4.306, 1.685, 3.131], [6.534, 3.071, 3.252], [6.498, 4.73, 1.199], [4.164, 12.184, 5.339], [4.312, 1.73, 7.542], [6.54, 3.156, 7.618], [6.589, 4.598, 5.401], [4.182, 6.076, 1.271], [4.175, 7.58, 3.226], [6.516, 8.847, 3.213], [6.545, 10.713, 1.121], [4.29, 6.187, 5.484], [4.17, 7.58, 7.742], [6.422, 8.953, 7.616], [6.46, 10.592, 5.38], [0.078, 0.015, 9.744], [0.056, 1.629, 11.806], [2.156, 3.215, 11.777], [2.181, 4.642, 9.752], [0.154, 12.119, 14.026], [0.016, 1.644, 16.248], [2.123, 3.227, 16.425], [2.089, 4.502, 14.073], [0.146, 6.058, 9.806], [0.173, 7.459, 11.878], [2.15, 8.996, 11.965], [2.082, 10.538, 9.781], [0.079, 6.131, 13.969], [0.142, 7.601, 16.176], [2.217, 9.311, 16.33], [2.181, 10.386, 14.059], [4.282, 0.031, 9.756], [4.307, 1.743, 11.943], [6.53, 3.148, 11.917], [6.472, 4.711, 9.775], [4.155, 12.173, 14.095], [4.277, 1.679, 16.336], [6.487, 3.211, 16.406], [6.575, 4.613, 14.118], [4.177, 6.13, 9.749], [4.18, 7.585, 11.751], [6.532, 8.845, 11.781], [6.595, 10.726, 9.733], [4.274, 6.208, 14.018], [4.117, 7.64, 16.27], [6.368, 9.027, 16.21], [6.454, 10.6, 13.939], [0.138, -0.031, 18.529], [0.009, 1.697, 20.408], [2.148, 3.129, 20.498], [2.147, 4.546, 18.353], [8.613, 0.173, 22.426], [-0.001, 1.628, 24.788], [2.248, 3.251, 24.78], [2.147, 4.612, 22.598], [-0.005, 5.931, 18.49], [0.011, 7.525, 20.502], [2.156, 9.007, 20.296], [2.175, 10.648, 18.292], [0.01, 6.08, 22.652], [0.042, 7.53, 24.818], [2.015, 9.194, 24.882], [2.148, 10.7, 22.537], [4.178, 0.003, 18.651], [4.283, 1.682, 20.585], [6.46, 3.107, 20.444], [6.452, 4.571, 18.316], [4.294, 0.252, 22.717], [4.279, 1.69, 24.838], [6.352, 3.222, 24.776], [6.471, 4.608, 22.577], [4.28, 5.966, 18.374], [4.28, 7.52, 20.383], [6.456, 8.894, 20.448], [6.461, 10.692, 18.359], [4.293, 6.014, 22.454], [4.295, 7.575, 24.767], [6.646, 9.057, 24.792], [6.446, 10.693, 22.576], [0.123, 0.03, 27.082], [0.017, 1.677, 29.03], [2.146, 3.121, 29.055], [2.147, 4.613, 26.962], [8.626, 0.193, 31.077], [0.004, 1.58, 33.479], [2.235, 3.207, 33.266], [2.148, 4.631, 31.147], [-0.003, 6.061, 26.95], [0.022, 7.556, 29.055], [2.172, 9.044, 28.951], [2.162, 10.706, 26.963], [0.014, 6.091, 31.2], [0.035, 7.438, 33.431], [2.038, 9.002, 33.367], [2.162, 10.721, 31.179], [4.183, 0.132, 26.917], [4.293, 1.671, 28.998], [6.486, 3.087, 28.994], [6.475, 4.619, 26.935], [4.312, 0.273, 31.15], [4.312, 1.747, 33.237], [6.4, 3.194, 33.211], [6.491, 4.63, 31.086], [4.309, 5.992, 27.05], [4.279, 7.538, 29.064], [6.452, 8.902, 29.091], [6.458, 10.71, 26.995], [4.308, 6.027, 31.124], [4.32, 7.446, 33.525], [6.64, 8.965, 33.378], [6.461, 10.698, 31.217]]}, "run_times": ["r²SCAN+rVV10 relaxation of a strained layer in VASP, 2 runs (32 atoms): 3,056 to 3,615 s each on 16 vCPUs (AMD EPYC, Intel Xeon).", "r²SCAN and HSE06 levels of a strained layer in VASP, 2 runs (32 atoms): 2,687 to 2,734 s each on 16 vCPUs (AMD EPYC).", "r²SCAN levels of a strained layer, without and with spin–orbit coupling, in VASP, 2 runs (32 atoms): 985 to 1,526 s each on 16 vCPUs (AMD EPYC).", "r²SCAN relaxation of the superlattice in VASP (128 atoms): 5,058 s on 60 vCPUs (Intel Xeon)."]}